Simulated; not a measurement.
{"formula": "C13H12AlCl3N2", "space_group": "P-1", "property": "band gap", "method": {"name": "HSE06, without phonons or spin–orbit coupling, but for the values that name the coupling", "program": "dft", "known_error": ""}, "notes": ["Coordinates of k are in the reciprocal axes of the conventional cell."], "structure": {"cell": {"a": 8.44, "b": 9.888, "c": 9.98, "alpha": 100.83, "beta": 114.31, "gamma": 98.54}, "sites": [["N", "2i", 0.0072, 0.4267, 0.1999], ["N", "2i", 0.2369, 0.494, 0.7987], ["H", "2i", 0.0111, 0.7387, 0.0498], ["H", "2i", 0.0673, 0.0208, 0.3912], ["H", "2i", 0.137, 0.2151, 0.7638], ["H", "2i", 0.1366, 0.4541, 0.2175], ["H", "2i", 0.1699, 0.7319, 0.6925], ["H", "2i", 0.1688, 0.9942, 0.1662], ["H", "2i", 0.288, 0.5878, 0.4509], ["H", "2i", 0.3061, 0.5911, 0.876], ["H", "2i", 0.333, 0.9854, 0.8119], ["H", "2i", 0.3341, 0.1173, 0.0489], ["H", "2i", 0.3817, 0.0417, 0.5739], ["H", "2i", 0.4916, 0.8237, 0.6013], ["Al", "2i", 0.387, 0.4113, 0.7333], ["C", "2i", -0.0006, 0.7929, 0.3186], ["C", "2i", 0.0605, 0.67, 0.334], ["C", "2i", 0.063, 0.4705, 0.7577], ["C", "2i", 0.0841, 0.72, 0.8665], ["C", "2i", 0.0815, 0.7937, -0.0017], ["C", "2i", 0.1149, 0.9259, 0.4045], ["C", "2i", 0.1728, 0.789, 0.7977], ["C", "2i", 0.1713, 0.9368, 0.0636], ["C", "2i", 0.2393, 0.6821, 0.4357], ["C", "2i", 0.2631, 0.9316, 0.8645], ["C", "2i", 0.2632, 0.0058, -0.0023], ["C", "2i", 0.2922, 0.9375, 0.5065], ["C", "2i", 0.354, 0.8157, 0.5218], ["Cl", "2i", 0.2577, 0.313, 0.4936], ["Cl", "2i", 0.3971, 0.4055, 0.2043], ["Cl", "2i", 0.4926, 0.2636, 0.8548]], "relaxed_in": "r²SCAN+rVV10", "starting_structure": "a measured one from the Crystallography Open Database"}, "values": {"band_gap_eV": 4.0, "gap_type": "direct", "valence_top_at": "zone-boundary point k = (0.5, −0.5, 0)", "conduction_bottom_at": "zone-boundary point k = (0.5, −0.5, 0)", "least_direct_gap_eV": 4.0, "band_gap_with_spin_orbit_eV": 4.0}, "ground_state": {"method": "r²SCAN+rVV10", "program": "dft", "energy_above_hull_meV_per_atom": 166, "band_gap_eV": 3.25, "magnetic_order": "none"}, "notes_on_the_results": {"notes": ["The valence bands are as high at a point near k = (−0.41, 0.24, 0.15), to within 0.01 eV.", "Spin–orbit coupling doesn't change the gap in r²SCAN on this structure, and so is taken not to change HSE06's."]}, "run_times": {"this_property": ["HSE06 single point with band energies (62 atoms, 8 k-points, bands at 5 k-points): 48 s on 32 vCPUs (Intel Xeon).", "r²SCAN single point, 2 runs (62 atoms): 12 s (18 k-points) and 12 s (60 k-points) on 16 vCPUs.", "r²SCAN single point with band energies, 2 runs (62 atoms, 18 k-points): 34 s (bands at 38 k-points) and 1.7 min (bands at 69 k-points) on 16 vCPUs (Intel Xeon).", "r²SCAN+SOC single point with band energies (62 atoms, 18 k-points, with a search for the band edges over many further k-points): 46 s on 16 vCPUs (Intel Xeon).", "Together these used 81 vCPU-minutes.", "Of these, the runs added for a study of the band edges with spin–orbit coupling (methods run: r²SCAN, r²SCAN+SOC) used 55 vCPU-minutes.", "A calculation may also rest on runs that weren't added for it."]}}